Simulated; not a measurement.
{"reaction": "Si(NMe2)2(OiPr)2 → Si(NMe2)(OiPr)2 + NMe2", "what": "Loss of NMe2 from bis(dimethylamino)diisopropoxysilane as a radical, in the gas", "ligands": {"NMe2": "dimethylamido", "OiPr": "isopropoxo"}, "about": "Each species is calculated as one uncharged molecule in vacuum, in its lowest form found, whatever its form in a real solid, liquid or vapour. Molecules are chosen to fill series, and some have never been made.", "series": ["Loss of NMe2 from M(NMe2)2(OiPr)2 as a radical, in the gas", "Loss of NMe2 from Si(NMe2)2Z2 as a radical, in the gas", "Loss of NMe2 from Si(NMe2)ₙ(OiPr)₄₋ₙ as a radical, in the gas"], "method": {"program": "The DFT code, in Gaussian basis sets, with all electrons and scalar relativity (X2C).", "structures": "Shapes, conformers and spins were searched with the learned potential OrbMol-v2. The lowest few of each spin were then relaxed in PBE0-D3(BJ), which also gave the harmonic vibrations. That used x2c-TZVPPall on C and H, and the energies' basis on other atoms.", "energies": "Single points on those structures, each with a search for lower electronic states, in x2c-TZVPPall (quadruple zeta from K on) with added diffuse functions, and with no counterpoise correction. Open shells are unrestricted, and so is a singlet where that lowers it. Each species has the spin that is lowest in ωB97M-V, which is the main method. ωB97M(2) is a double hybrid.", "CCSD(T)": "On restricted Hartree–Fock orbitals, in x2c-TZVPPall, plus MP2's change on going to x2c-QZVPPall with added diffuse functions. Hf to Hg instead have cc-pwCVTZ-PP and cc-pwCVQZ-PP, with core potentials. The valence is correlated, with any shells just under it, and the rest is frozen. It isn't extrapolated to a complete basis.", "thermal_terms": "An ideal gas at 1 bar, of rigid rotors with PBE0-D3(BJ)'s unscaled harmonic vibrations. The entropy of modes under about 100 cm⁻¹ is damped by Grimme's formula. Only one conformer counts, so entropies and free energies of floppy molecules are rough. All the methods share these terms, and the spin–orbit shift.", "charges_and_bond_orders": "Intrinsic charges and spin populations come from the DFT code's own form of intrinsic atomic orbitals, and bond orders are Wiberg–Mayer indices in similar orbitals.", "spin_orbit_coupling": "Only degenerate radicals' first-order lowering is counted, from their PBE0 orbitals, or for a free atom from the DFT code's built-in PBE atom."}, "check_against_measurements": "This reaction counts as unchecked, as the check had too few cases like it. On 36 measured main-group bond enthalpies (nearly all to H, halogens or alkyls, and none of them to Ga or In), ωB97M-V is off by a mean of 10 kJ/mol (3.1%), and passes the marks that were set beforehand.", "check_of_the_search": "Of 139 random reactions that were searched again, with 2.5 times the effort and other random starts, 0 of 263 species and 2 of 32 saddles came out over 4 kJ/mol lower. The largest fall in a barrier was 41 kJ/mol (13%). The reaction enthalpies moved by a mean of 0.1 kJ/mol (0.04%). That leaves out 1 whose repeat hadn't ended.", "products_less_reactants": {"enthalpy_at_298_K_kJ_per_mol": {"ωB97M-V": 438.7, "PBE0-D3(BJ)": 407.6, "r²SCAN-D4": 389.9, "ωB97M(2)": 435.9, "CCSD(T)": 433.9}, "agreement": "The 5 values agree on its sign. They span 49 kJ/mol, or 11% of ωB97M-V's.", "its_parts_kJ_per_mol": {"ωB97M-V electronic energy": 453.4, "spin–orbit shift": 0.0, "PBE0-D3(BJ) zero-point energy": -17.4, "heating to 298 K": 2.7}, "PBE0-D3(BJ)_entropy_at_298_K_J_per_mol_K": 212, "ωB97M-V_Gibbs_energy_at_1_bar_kJ_per_mol": {"298 K": 376, "500 K": 332, "700 K": 288}, "D3(BJ)_dispersion's_part_of_PBE0's_value_kJ_per_mol": 24.0}, "the_broken_bond_in_PBE0-D3(BJ)": {"ligand": "NMe2", "distances_Å": {"Si–N": 1.702}, "bond_order": 0.84, "relaxed_force_constant_N_per_m": 454, "ligand's_intrinsic_charge_e": -0.36, "ligand's_Bader_charge_e": -0.78, "electronic_energy_to_part_the_unrelaxed_fragments_kJ_per_mol": 431, "their_relaxation_afterwards_kJ_per_mol": {"the rest": -8, "the ligand": -1}}, "ceilings_on_the_rate": {"method": "A rough ceiling, as no path was searched: the equilibrium constant, times the rate at which the two products would rejoin if every collision of hard spheres 5 Å across did so, and at most kT/h. A barrier to rejoining, a change of spin or the need to line up makes the real rate lower, perhaps by powers of ten. It's the forward rate alone, in the high-pressure limit, so a small molecule at a reactor's pressure can be far slower, and a surface far faster. The rates aren't checked against measurements, and an error of 10 kJ/mol changes one 8-fold at 300 °C. The methods share their entropies, whose error can be tenfold too, and isn't in the spread.", "200 °C": {"log10_of_the_rate_per_s": {"ωB97M-V": -27.5, "PBE0-D3(BJ)": -24.0, "r²SCAN-D4": -22.1, "ωB97M(2)": -27.1, "CCSD(T)": -26.9}, "spread_across_methods_in_powers_of_ten": 5.4, "in_ωB97M-V": {"set_by": "the products' parting", "ΔH_kJ_per_mol": 438, "log10_of_the_prefactor_of_exp(−ΔH/RT)_per_s": 20.9}}, "300 °C": {"log10_of_the_rate_per_s": {"ωB97M-V": -19.0, "PBE0-D3(BJ)": -16.2, "r²SCAN-D4": -14.6, "ωB97M(2)": -18.8, "CCSD(T)": -18.6}, "spread_across_methods_in_powers_of_ten": 4.4, "in_ωB97M-V": {"set_by": "the products' parting", "ΔH_kJ_per_mol": 437, "log10_of_the_prefactor_of_exp(−ΔH/RT)_per_s": 20.8}}, "400 °C": {"log10_of_the_rate_per_s": {"ωB97M-V": -13.1, "PBE0-D3(BJ)": -10.7, "r²SCAN-D4": -9.3, "ωB97M(2)": -12.9, "CCSD(T)": -12.7}, "spread_across_methods_in_powers_of_ten": 3.8, "in_ωB97M-V": {"set_by": "the products' parting", "ΔH_kJ_per_mol": 436, "log10_of_the_prefactor_of_exp(−ΔH/RT)_per_s": 20.7}}}, "species": [{"species": "Si(NMe2)2(OiPr)2", "name": "bis(dimethylamino)diisopropoxysilane", "formula": "C10H26N2O2Si", "spin": "singlet", "starts_relaxed": {"by the learned potential": 48, "by DFT, until clearly higher": 2}, "in_PBE0-D3(BJ)": {"bonds_to_the_centre": [{"ligand": "NMe2", "count": 2, "distances_Å": {"Si–N": 1.702}, "bond_order": 0.84, "relaxed_force_constant_N_per_m": 454, "ligand's_intrinsic_charge_e": -0.36}, {"ligand": "OiPr", "count": 2, "distances_Å": {"Si–O": 1.644}, "bond_order": 0.74, "relaxed_force_constant_N_per_m": 447, "ligand's_intrinsic_charge_e": -0.46}], "angles_degrees": {"N–Si–N": [110], "N–Si–O": [103, 116], "O–Si–O": [109]}, "centre's_charge_e": {"intrinsic": 1.63, "Bader": 3.21}, "dipole_moment_D": 0.41, "highest_filled_level_eV": -6.09, "orbital_gap_eV": 5.87, "zero_point_energy_kJ_per_mol": 957.3, "entropy_at_298_K_J_per_mol_K": 617, "strongest_harmonic_infrared_bands_[cm⁻¹,km/mol]": [[1038, 458], [1058, 322], [2981, 387], [3017, 228], [3132, 182]], "atoms_Å": "Si 0.000 0.000 0.000; C -1.514 0.325 2.249; N -1.020 0.899 1.024; C -1.627 2.162 0.690; H -1.011 -0.620 2.458; H -2.595 0.131 2.206; H -1.336 0.997 3.100; H -2.714 2.066 0.548; H -1.195 2.558 -0.226; H -1.467 2.896 1.490; C 1.790 -2.036 0.671; N 1.251 -0.720 0.902; C 2.006 0.057 1.852; H 2.811 -1.992 0.265; H 1.163 -2.583 -0.030; H 1.837 -2.608 1.607; H 1.546 1.035 1.996; H 3.043 0.215 1.523; H 2.046 -0.444 2.828; C 0.824 1.410 -3.457; C 1.341 0.769 -2.188; C 2.745 1.221 -1.842; O 0.458 1.106 -1.127; H 1.472 1.174 -4.304; H 0.790 2.496 -3.340; H -0.183 1.058 -3.684; H 1.346 -0.321 -2.324; H 3.088 0.737 -0.927; H 2.762 2.302 -1.686; H 3.441 0.975 -2.646; C -1.581 -2.004 -2.849; C -1.798 -1.125 -1.636; C -3.073 -1.470 -0.894; O -0.686 -1.283 -0.767; H -2.414 -1.911 -3.550; H -1.499 -3.049 -2.544; H -0.662 -1.726 -3.366; H -1.856 -0.079 -1.967; H -3.943 -1.360 -1.544; H -3.033 -2.503 -0.540; H -3.202 -0.816 -0.031"}}, {"species": "Si(NMe2)(OiPr)2", "name": "(dimethylamido)diisopropoxosilicon", "formula": "C8H20NO2Si", "spin": "doublet", "⟨S²⟩_in_ωB97M-V": 0.752, "starts_relaxed": {"by the learned potential": 40, "by DFT, until clearly higher": 2}, "in_PBE0-D3(BJ)": {"bonds_to_the_centre": [{"ligand": "NMe2", "count": 1, "distances_Å": {"Si–N": 1.718}, "bond_order": 0.92, "relaxed_force_constant_N_per_m": 400, "ligand's_intrinsic_charge_e": -0.32}, {"ligand": "OiPr", "count": 2, "distances_Å": {"Si–O": 1.65}, "bond_order": 0.81, "relaxed_force_constant_N_per_m": 419, "ligand's_intrinsic_charge_e": -0.44}], "angles_degrees": {"N–Si–O": [104, 109], "O–Si–O": [114]}, "centre's_charge_e": {"intrinsic": 1.21, "Bader": 2.4}, "centre's_intrinsic_spin_population": 0.72, "dipole_moment_D": 1.09, "highest_filled_level_eV": -5.11, "orbital_gap_eV": 3.65, "zero_point_energy_kJ_per_mol": 737.1, "entropy_at_298_K_J_per_mol_K": 550, "strongest_harmonic_infrared_bands_[cm⁻¹,km/mol]": [[1024, 215], [1035, 155], [1047, 279], [1141, 118], [2993, 210]], "atoms_Å": "Si 0.000 0.000 0.000; C -1.111 -2.098 1.453; N -0.798 -0.692 1.355; C -0.807 -0.012 2.627; H -0.408 -2.632 2.106; H -2.116 -2.233 1.870; H -1.090 -2.558 0.467; H -0.528 1.035 2.504; H -0.110 -0.467 3.343; H -1.809 -0.046 3.073; C 1.221 -1.731 -2.699; C 0.006 -0.833 -2.589; C -1.087 -1.228 -3.557; O -0.536 -0.903 -1.273; H 1.989 -1.427 -1.986; H 0.943 -2.765 -2.488; H 1.646 -1.684 -3.704; H 0.306 0.202 -2.797; H -1.949 -0.566 -3.461; H -1.415 -2.249 -3.354; H -0.725 -1.178 -4.585; C -1.638 3.481 0.626; C -1.712 2.133 -0.056; C -2.275 2.226 -1.458; O -0.388 1.593 -0.101; H -0.994 4.154 0.056; H -2.631 3.929 0.701; H -1.226 3.385 1.631; H -2.344 1.461 0.539; H -2.330 1.238 -1.916; H -1.638 2.861 -2.077; H -3.279 2.654 -1.441"}}, {"species": "NMe2", "name": "dimethylaminyl radical", "formula": "C2H6N", "smiles": "C[N]C", "spin": "doublet", "⟨S²⟩_in_ωB97M-V": 0.754}], "run_times": ["search over shapes, conformers and spins, with the learned potential OrbMol-v2, 3 runs (9 to 41 atoms): 11 to 368 s each on 4 vCPUs (AMD EPYC).", "PBE0-D3(BJ) relaxations and vibrations, in the DFT code, 2 runs (32 to 41 atoms): 306 to 380 s each on 16 vCPUs (AMD EPYC).", "single points in four functionals, with PBE0's charges and bond orders, in the DFT code, 2 runs (32 to 41 atoms): 128 to 327 s each on 16 vCPUs (AMD EPYC).", "PBE0-D3(BJ) relaxations and vibrations, in the DFT code (9 atoms): 16 s on 4 vCPUs (AMD EPYC).", "single points in four functionals, with PBE0's charges and bond orders, in the DFT code (9 atoms): 31 s on 4 vCPUs (AMD EPYC).", "CCSD(T) in a triple-zeta basis, and MP2 in a quadruple-zeta one, in the DFT code, 2 runs (32 to 41 atoms): 100 to 141 s each on one H200.", "CCSD(T) in a triple-zeta basis, and MP2 in a quadruple-zeta one, in the DFT code (9 atoms): 28 s on 8 vCPUs (AMD EPYC).", "PBE0-D3(BJ) single points of the two unrelaxed fragments, in the DFT code (32 atoms): 16 s on 16 vCPUs (AMD EPYC)."]}